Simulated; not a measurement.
{"property": "core-level binding energies and their shifts (XPS)", "surface": "bare Rh(111)", "species": "H2 (hydrogen), adsorbed whole. 2 of its H are each bonded to 1 Rh of the surface.", "structure_from": "r²SCAN+rVV10 in our DFT code relaxed it, after a search with a learned potential. It's the lowest structure found in which the adsorbate stays whole, but the search also met a lower product of a reaction. In that functional it lies at -0.64 eV from the clean slab and the free adsorbate.", "series": ["Core levels after adsorption of light diatomic gases on bare Rh(111), changing the molecule", "Core levels after adsorption of H2 on the close-packed faces of bare metals, changing the metal"], "slab": "The slab was cut from the bulk crystal, with 4 atomic layers. The lowest 2 are held at the bulk's places. Here its cell has 64 Rh and 2 H in all, on 0.99 nm², which makes 1.01 of the added species per nm².", "definition": "A binding energy is the energy that takes one electron out of that atom's core shell, with the other electrons relaxed and the nuclei held, as in the main line of an X-ray photoelectron spectrum (XPS). It counts from the Fermi level. For a shift from a gas, the clean face's work function is added. A shift is this line less the other, so that a positive one is a higher binding energy. Its initial-state part is the change in the depth of the shell's Kohn–Sham level without a hole, and its final-state part is the rest, which is negative where the hole is better screened. Satellites, multiplets and vibrations are left out.", "method": "Plane-wave PAW DFT in VASP 6.6.1, in r²SCAN, RPBE and PBEsol, all on that one structure, with a cutoff of 450 eV, real-space projectors, Gaussian smearing of 0.15 eV, a Γ-centred 3×3 mesh, and the Coulomb kernel cut off across the vacuum. The PAW files are Rh and H. Each energy is the difference of two self-consistent total energies, with and without the hole (ΔSCF). The hole is spherical and has no spin, and the rest of the core is frozen. The runs have no spin. The electron goes to the Fermi level. Our own classical correction, for a charge and its mirror image with the calculated dipole, takes out the repulsion of the hole's periodic images. Charges are Bader's, from critic2, and count the hole's own. They're only a rough guide to a shift, since a hole makes its atom's basin swell, and the border between two atoms of one element moves easily. So a species' gain of Bader electrons overstates what the hole draws from the slab, most of all where its atom is bonded to the surface. A bond here is a distance within about 0.4 Å of the sum of two covalent radii.", "scale": "The calculation gives only differences, so each functional is made to match one measured line of each element, which no shift depends on: Rh 3d5/2 at 307.2 eV from the Fermi level in rhodium (as given by the X-Ray Data Booklet).", "known_errors": "Our lab check was on faces of metals, clean and with atoms or small molecules. r²SCAN missed 19 measured shifts of the substrate's own top atoms by 0.07 eV on average, or 20% of their mean size (RPBE by 0.06 eV and PBEsol by 0.06 eV), and by 0.1 at most, and had the right sign in 15 of the 15 of 0.2 eV or more. It missed 34 binding energies by 0.20 eV on average, or 0.05% (RPBE by 0.26 eV and PBEsol by 0.27 eV), and by 0.7 at most. In a change of those from one species or surface to another it missed by 0.29 eV, or 23% of the changes' mean size. That met our own marks. No all-electron calculation has tested the frozen core of Rh. In tests on Al, Cu or Ru, a line moved by 0.02 eV on average and 0.07 at most with the holes twice as far apart, at the same coverage (6 holes, in PBEsol); by 0.01 eV on average and 0.02 at most with a finer k-mesh (6 holes, in PBEsol); by 0.04 eV on average and 0.14 at most with a cutoff of 600 eV and exact projectors (6 holes, in r²SCAN). At the top of a tall species the holes' distance moved one by 0.11 eV. No thicker slab of a metal was tested. No shift of a surface species from a free molecule was checked against measurements, and such a one also has the error of the face's vacuum level. The lines are for this coverage, and include the field of the species in the other cells. In three PBEsol tests outside metals, a quarter of the coverage moved a line by 0.14 to 0.37 eV, or 14 to 27% of the species' change to the vacuum level. A line also depends on its structure: bonds 0.02 Å shorter moved one molecule's Hf 4f by 0.22 eV.", "doubts_on_the_structure": ["It counts as whole, but has 1 H–H bond stretched by over 18%, and so has gone part of the way to a reaction."], "substrate": {"about": "Its own lines are of a hole in a supercell of 64 atoms of the bulk crystal, at the slab's calculated lattice. The scales' crystals have lattices of their own, so even a pure metal's line can differ a little from the one that sets its scale.", "binding_energy_eV": {"Rh 3d5/2": {"r²SCAN": 307.22, "RPBE": 307.22, "PBEsol": 307.22}}, "clean_face's_work_function_eV": {"r²SCAN": 5.14, "RPBE": 4.97, "PBEsol": 5.29}, "work_function_with_the_species_in_r²SCAN_eV": 4.97}, "lines": [{"line": "Rh 3d5/2", "atom": "Rh1", "which_is": "surface Rh bonded to 2 H and 9 Rh", "atoms_like_it_with_itself": 1, "bond_lengths_ang": {"H": [1.63, 1.63], "Rh": "2.70 to 2.77"}, "height_over_the_clean_face's_outermost_heavy_atom_ang": 0.2, "binding_energy_eV": {"r²SCAN": 307.41, "RPBE": 307.36, "PBEsol": 307.32}, "shifts": [{"from": "the substrate's own line", "eV": {"r²SCAN": 0.19, "RPBE": 0.14, "PBEsol": 0.1}, "initial-state_part_in_r²SCAN_eV": -0.11, "final-state_part_in_r²SCAN_eV": 0.3}], "in_r²SCAN": {"bader_charge_without_and_with_the_hole_e": [-0.04, -0.15], "correction_for_the_hole's_images_already_included_eV": 0.0}}], "agreement_of_the_functionals": {"shifts_whose_sign_they_agree_on": 1, "shifts_whose_sign_they_disagree_on": 0, "their_mean_span": "0.09 eV, or 48% of the shifts' mean size"}, "clean_face's_top_atoms'_binding_energies_in_r²SCAN_eV": ["Rh bonded to 9 Rh, 0.0 Å deep: 306.79", "Rh bonded to 12 Rh, 2.2 Å deep: 307.41"], "structure": {"about": "In Å, with z along the outward normal. The atoms with lines are numbered, and the rest of the species and the slab's nearest atoms follow.", "cell_ang": [[10.714, 0.0, 0.0], [-5.357, 9.279, 0.0], [0.0, 0.0, 19.0]], "atoms": ["Rh1 0.00 0.00 0.00", "H -0.45 0.25 1.54", "H 0.42 -0.22 1.56", "Rh 1.35 -2.34 -0.16", "Rh 2.70 0.00 -0.16", "Rh 1.34 2.34 -0.16", "Rh -1.36 -2.33 -0.16", "Rh -1.35 2.34 -0.16", "Rh -2.71 0.00 -0.16", "Rh 0.00 -1.53 -2.30", "Rh 1.33 0.77 -2.30", "Rh -1.34 0.77 -2.30"]}, "run_times": ["the ground state of a slab in VASP, in PBEsol and then RPBE and then r²SCAN (66 atoms): 1,346 s on 16 vCPUs (AMD EPYC).", "a core hole of a slab in VASP, in PBEsol and then RPBE and then r²SCAN (66 atoms): 2,077 s on 16 vCPUs (AMD EPYC)."]}